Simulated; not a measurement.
{"formula": "V6O13", "space_group": "C2/m", "property": "the thermal expansion, the Grüneisen parameter, and the volume and bulk modulus when warm", "method": {"name": "quasi-harmonic phonons, starting from the crystal as relaxed in r²SCAN+U (U = 1 eV on V)", "program": "The DFT code; the learned potential PET-OMat; the learned potential PET-OMAD; the learned potential PET-MAD", "settings": {"functional": "PBEsol", "axes": false}, "run_in": "PBEsol", "by_quantity": ["bulk modulus: PBEsol, Reuss's bound at 300 K, on the crystal relaxed again in that", "Grüneisen parameter: PBEsol, quasi-harmonic to first order, at 300 K, on the crystal relaxed again in that", "heat capacity: PBEsol, quasi-harmonic to first order, at constant pressure, with the electrons' part, if any, at 300 K, on the crystal relaxed again in that", "linear thermal expansion: PBEsol, quasi-harmonic to first order, at 300 K, on the crystal relaxed again in that; a mean over directions", "mean linear thermal expansion: PBEsol, quasi-harmonic to first order, on the crystal relaxed again in that; a mean over directions"], "in_general": "Phonons at a few wavevectors are calculated with the crystal pulled and pushed, after relaxing it in the chosen functional. Grüneisen's relation gives the expansion, at the volume of 0 K. Further anharmonicity and magnetic disorder are left out. For 50 simple crystals at 300 K, PBEsol and r²SCAN were typically 5–10% off measurement, and one time in ten a quarter off (Adachi, 2009; Corruccini and Gniewek, 1961; others). The DFT code gives the forces and stresses. Our own scripts take the compliance and the phonons by finite differences, and sum over the modes. Learned potentials, on structures that they relaxed, usually guide the choice of wavevectors and swelling.", "caveats": ["Learned potentials only chose its wavevectors and screened its stability.", "This first-order formula was chosen here over the full quasi-harmonic one because it matched measured expansions better, and this crystal may have been among those compared."]}, "caution": "Some of these results are doubtful; see the notes after them.", "values": {"mean_linear_thermal_expansion_at_300_K_by_PBEsol_in_10⁻⁶/K": 5.6, "mean_linear_thermal_expansion_from_300_to_1000_K_by_PBEsol_in_10⁻⁶/K": 6.8, "mean_Grüneisen_parameter_at_300_K_by_PBEsol": 1.03, "thermal_pressure_coefficient_at_300_K_by_PBEsol_in_MPa/K": 2.87, "Reuss_bulk_modulus_at_300_K_by_PBEsol_in_GPa": "168.1 (and 174.8 at 0 K without vibrations)", "heat_capacity_at_constant_pressure_at_300_K_by_PBEsol_in_J/(K·mol_of_atoms)": 19.1, "volume_at_300_K_with_vibrations_by_PBEsol_in_Å³_per_atom": "11.32 (and 11.21 without them)", "mean_linear_thermal_expansion_at_300_K_in_the_full_quasi-harmonic_approximation_by_PBEsol_in_10⁻⁶/K": 5.8, "share_of_the_positive_part_of_the_expansion_at_300_K_that_modes_with_a_negative_Grüneisen_parameter_cancel_by_PBEsol_in_%": 7}, "structure": {"cell": {"a": 11.919, "b": 3.662, "c": 10.144, "beta": 100.83}, "sites": [["V", "4i", 0.0868, 0, 0.6385], ["V", "4i", 0.1474, 0, 0.0019], ["V", "4i", 0.2125, 0, 0.364], ["O", "2a", 0, 0, 0], ["O", "4i", 0.0607, 0, 0.4069], ["O", "4i", 0.1135, 0, 0.8033], ["O", "4i", 0.1772, 0, 0.1987], ["O", "4i", 0.2482, 0, 0.591], ["O", "4i", 0.3196, 0, 0.9991], ["O", "4i", 0.3806, 0, 0.3852]], "relaxed_in": "r²SCAN+U (U = 1 eV on V)", "starting_structure": "a measured one from the Crystallography Open Database"}, "notes_on_the_results": {"notes": ["Thermal expansion, quasi-harmonic to first order, in the DFT code with PBEsol, after relaxing the crystal again in that method, to 11.21 Å³ per atom. Its largest moment there is 0.65 μB, where r²SCAN+U gave 0.80. The phonons are frozen waves at 3 special wavevectors, in supercells of up to 38 atoms, with the crystal pulled and pushed by up to 0.8%. As a check, a set that samples the zone more coarsely (2 special wavevectors, in supercells of up to 38 atoms) gives a mean coefficient of 6.0 × 10⁻⁶/K and a mean Grüneisen parameter of 1.08. Both sets were chosen by the learned potentials PET-OMAD and PET-MAD, which give 6.0 and 5.8 × 10⁻⁶/K for the mean coefficient, on structures that the potentials relaxed and DFT didn't.", "At 300 K the mean linear coefficient is 5.6 × 10⁻⁶/K. The mean coefficient is 4.2 at 200 K, 6.3 at 400 K, 6.7 at 500 K, 7.0 at 700 K, 7.0 at 1000 K and 6.9 at 1300 K, and averages 6.8 from 300 to 1000 K. The modes and the stiffness are kept as at 0 K, so a real crystal's coefficient usually rises further when hot. At 100 K these wavevectors give 1.7, which may be far off, since they stand poorly for the lowest modes.", "At 300 K the coefficient is the mean Grüneisen parameter, 1.03, times the heat capacity, 2.80 J/(K cm³), over three times the bulk modulus, 169.9 GPa by Reuss's bound, all at the volume that zero-point motion gives at 0 K. The first two multiply to the thermal pressure coefficient, by which the pressure rises at fixed volume: 2.87 MPa/K. The full quasi-harmonic approximation, which lets the crystal soften as it swells and here, as a simplification, takes each frequency as a straight line in the strain, gives 5.8 × 10⁻⁶/K, which is no surer.", "The lowest third of the modes, at 189 cm⁻¹ on average and with 53% of their kinetic energy on O, have a Grüneisen parameter of 1.03, and add 2.3 × 10⁻⁶/K to the mean coefficient. For the middle third (351 cm⁻¹, 75% on O) those are 0.92 and 1.8, and for the highest (603 cm⁻¹, 78% on O) 1.45 and 1.8. In the coarser set of wavevectors the parameters differ from these by up to 0.27, and the frequencies by up to 9%. The electrons add −0.2 × 10⁻⁶/K to the mean coefficient. Modes with a negative Grüneisen parameter cancel 7% of what the rest adds. In the coarser set that share is 6%.", "Zero-point motion changes the static crystal's volume by +0.70%, and warming to 300 K by a further +0.26%, which makes 11.32 Å³ per atom. That takes the bulk modulus from the static crystal's 174.8 GPa to 168.1. The heat capacity at 300 K is 19.0 J/(K·mol of atoms) at constant volume, and 19.1 at constant pressure. Of each, 0.3 is the electrons'.", "The calculated modes' frequencies follow, in cm⁻¹ at the volume of 0 K, with each one's Grüneisen parameter under an even pressure in brackets. At q = (0, 0, 1/2), which stands for 25.0% of the zone: 59 (−0.48), 59 (−0.08), 67 (−0.23), 70 (−0.08), 103 (5.70), 118 (2.43), 132 (2.10), 135 (0.84), 143 (0.97), 155 (2.68), 167 (−0.99), 168 (0.64), 184 (1.23), 227 (0.87), 245 (2.62), 254 (−1.35), 263 (2.48), 265 (2.64), 289 (1.16), 290 (0.11), 291 (−0.01), 297 (0.64), 306 (0.40), 308 (0.91), 309 (0.50), 321 (0.57), 325 (1.82), 326 (0.51), 343 (−0.10), 345 (0.31), 348 (1.00), 348 (−0.24), 362 (0.77), 380 (2.12), 387 (1.65), 394 (0.66), 399 (0.39), 416 (0.89), 424 (1.10), 424 (0.77), 435 (3.00), 438 (0.17), 463 (0.19), 478 (3.12), 481 (0.71), 490 (0.61), 506 (2.84), 595 (1.41), 596 (2.49), 611 (1.88), 622 (1.52), 624 (2.28), 662 (1.58), 787 (0.57), 806 (0.59), 881 (0.66), 889 (0.72). At q = (1, 0, 1/2), which stands for 25.0% of the zone: 91 (−0.59), 92 (4.15), 98 (2.78), 106 (−0.52), 136 (2.67), 137 (0.14), 154 (1.48), 158 (0.95), 169 (1.33), 186 (1.42), 197 (0.67), 209 (0.37), 222 (1.15), 230 (−1.12), 233 (3.45), 241 (0.85), 257 (2.74), 261 (2.66), 272 (2.98), 281 (−0.01), 289 (0.22), 293 (0.25), 294 (0.74), 312 (1.04), 312 (0.14), 319 (0.91), 320 (1.01), 330 (−0.20), 332 (1.39), 334 (1.49), 336 (0.91), 336 (0.11), 356 (1.18), 367 (0.88), 368 (0.38), 391 (0.69), 409 (1.38), 424 (0.91), 429 (3.16), 432 (0.90), 433 (0.40), 453 (0.92), 467 (0.95), 468 (0.74), 472 (3.15), 476 (0.32), 503 (2.86), 581 (2.19), 591 (2.87), 597 (1.43), 616 (2.46), 623 (1.51), 664 (1.58), 791 (0.57), 798 (0.55), 883 (0.62), 888 (0.81). At q = (1/2, 1/2, 1/2), which stands for 50.0% of the zone: 123 (2.82), 124 (2.18), 139 (0.18), 143 (−1.94), 152 (−2.09), 157 (0.11), 171 (0.27), 174 (−0.03), 188 (1.55), 196 (0.03), 206 (0.13), 210 (0.59), 246 (1.28), 262 (2.18), 273 (0.35), 273 (1.82), 283 (2.76), 289 (1.75), 295 (1.72), 300 (1.45), 309 (1.99), 318 (1.60), 322 (0.77), 324 (1.19), 329 (0.80), 343 (0.88), 345 (1.15), 346 (1.23), 359 (1.18), 367 (0.71), 377 (0.88), 382 (1.08), 398 (1.53), 405 (0.70), 407 (0.69), 420 (0.71), 421 (0.79), 443 (0.81), 446 (0.93), 446 (1.01), 471 (0.84), 486 (0.69), 494 (0.77), 506 (0.74), 547 (2.20), 578 (2.52), 593 (2.11), 599 (2.56), 613 (2.38), 629 (1.83), 631 (1.70), 640 (1.78), 645 (1.72), 800 (0.68), 811 (0.62), 880 (0.71), 890 (0.88). Here q is in the reciprocal axes of the conventional cell.", "In DFT the crystal is stable at the wavevectors that were calculated, near the volume that zero-point motion gives it. The electrons are smeared by 0.25 eV, which can hide an instability that comes from states near the Fermi level. The crystal is stable throughout the zone in the learned potentials PET-OMAD and PET-MAD, on structures that the potentials relaxed and DFT didn't. But in the learned potential PET-OMat, which relaxes the structure in place of DFT, the crystal has an imaginary mode of 550i cm⁻¹ at rest or under a slight strain. None of the distortions that DFT tried, frozen in with nothing relaxed, lowers its energy noticeably. If it has a very soft mode after all, DFT's wavevectors miss what that adds. Left out are defects, melting and other changes of phase, and any anharmonicity beyond the modes' shift with strain. The spins keep their order at 0 K, so what its loss does to the volume, which makes Invar and other magnets shrink, is left out too. The wavevectors were chosen without spins, as the moments are small."], "on_the_method": {"caveats": ["The modes and the stiffness are kept as at 0 K, so a real crystal's coefficient usually rises further when hot. At 100 K these wavevectors give 1.7, which may be far off, since they stand poorly for the lowest modes.", "The crystal is stable throughout the zone in the learned potentials PET-OMAD and PET-MAD, on structures that the potentials relaxed and DFT didn't. But in the learned potential PET-OMat, which relaxes the structure in place of DFT, the crystal has an imaginary mode of 550i cm⁻¹ at rest or under a slight strain."]}}, "run_times": {"this_calculation": ["PBEsol single point (19 atoms, 60 k-points, spin-polarised): 18 s on 4 vCPUs (AMD EPYC).", "PBEsol single point, 196 runs (spin-polarised): from 12 s (19 atoms, 200 k-points, 531 eV cutoff) to 5.7 min (38 atoms, 72 k-points) on 16 vCPUs, summing to 5.5 h.", "PBEsol relaxation (19 atoms, 200 k-points, spin-polarised, 8 steps): 2.7 min on 16 vCPUs (Intel Xeon).", "The learned potential PET-OMat, relaxation, and quasi-harmonic phonons in supercells (19-atom unit cell): 1.7 min on 4 vCPUs (AMD EPYC).", "The learned potential PET-OMAD, relaxation, and quasi-harmonic phonons in supercells (19-atom unit cell): 98 s on 4 vCPUs (AMD EPYC).", "The learned potential PET-MAD, relaxation, and quasi-harmonic phonons in supercells (19-atom unit cell): 2.4 min on 4 vCPUs (AMD EPYC).", "The learned potential PET-OMat, search for soft phonons and shears in small supercells, with nothing relaxed (19-atom unit cell, 6 irreducible q-points): 49 s on 4 vCPUs (AMD EPYC).", "The learned potential PET-MAD, search for soft phonons and shears in small supercells, with nothing relaxed (19-atom unit cell, 6 irreducible q-points): 62 s on 4 vCPUs (AMD EPYC).", "Together these used 89 vCPU-hours."]}}